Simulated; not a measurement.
{"formula": "NaCu3F7", "space_group": "C2/c", "property": "magnetic ordering temperature, exchange couplings and magnons", "method": {"name": "r²SCAN+U (U = 3 eV on Cu) fit to collinear orders' energies, with a classical Monte Carlo", "program": "The DFT code and UppASD 6.0.2", "known_error": "Our tests had too few crystals with such spins to give its error."}, "notes": ["The couplings are from the energies of collinear orders, with the relaxed crystal held. 25 runs were made, in cells of up to 44 atoms. The k-meshes have 24 to 48 points.", "The Curie–Weiss temperature is much rougher than an ordering temperature, and can have the wrong sign where couplings compete.", "With the same couplings, quantum spins S would have mean-field and Curie–Weiss temperatures (S + 1)/S times as large as these classical ones.", "With a U the couplings and magnons may still be too strong. Classical spins order too low, which can hide that in the temperature.", "An element's sites are numbered as they come in the structure.", "The remaining notes are on the crystal's structure and ground state.", "In our tests on five chlorides and bromides, the gap in r²SCAN with a U was up to 1.5 eV too narrow. We have tested no fluoride, whose gap may be several eV too narrow.", "r²SCAN+U can choose the wrong magnetic order, or give one to a crystal that really has none."], "values": {"neel_temperature_K": null}, "structure": {"cell": {"a": 12.084, "b": 7.282, "c": 6.899, "beta": 120.87}, "sites": [["Na", "4a", 0, 0, 0], ["Cu", "4b", 0, 0.5, 0], ["Cu", "4c", 0.25, 0.25, 0], ["Cu", "4d", 0.25, 0.25, 0.5], ["F", "4e", 0, 0.3907, 0.25], ["F", "8f", 0.0952, 0.292, 0.0003], ["F", "8f", 0.156, 0.0332, 0.3956], ["F", "8f", 0.1699, 0.2997, 0.6788]], "relaxed_in": "r²SCAN+U (U = 3 eV on Cu)", "starting_structure": "a measured one from the Crystallography Open Database"}, "ground_state": {"method": "r²SCAN+U", "program": "dft", "energy_above_hull_meV_per_atom": 4, "magnetic_order": "antiferromagnetic"}, "notes_on_the_results": {"notes": ["Without a U, this fit gave KCuF₃ five times its measured temperature, so with spins on Cu none of the figures below is given as a value.", "They are fitted to E = −Σ J e·e over pairs of unit vectors, so a positive J favours parallel spins. There are 16 couplings, out to 6.2 Å, which take in those of longer bonds. Of the couplings, 4 are too small to tell from none, and taken as none. The fit misses the energies by 0.03 meV per spin, where those energies span 18 meV per spin. The spins are Cu1 1.0, Cu2 1.0 and Cu3 1.0 μB, by the orders' net moments.", "The chief couplings in meV, each with the first atom's number of such neighbours and how their spins lie: Cu1–Cu1 −4.97 (2 at 3.45 Å, opposed); Cu2–Cu3 −3.35 (2 at 3.45 Å, opposed), +0.36 (2 at 3.64 Å, parallel), −0.07 (2 at 6.04 Å, parallel); Cu1–Cu2 −7.69 (2 at 3.53 Å, opposed), +0.28 (2 at 3.69 Å, parallel), −0.23 (2 at 5.92 Å, parallel), −0.12 (2 at 6.22 Å, opposed); Cu1–Cu3 +0.15 (2 at 3.53 Å, opposed), −0.03 (2 at 3.69 Å, parallel); Cu3–Cu3 −0.04 (4 at 5.02 Å, opposed); Cu2–Cu2 −0.21 (2 at 5.20 Å, opposed).", "All of one atom's couplings add up to: Cu1 +25.3, Cu2 +23.4, Cu3 +7.08 meV. In such a sum each counts as positive where it favours this order. In the model, parallel spins lie 18 meV per spin above this order, with the structure held.", "In the model this order is stable against every small turn, so no spiral, canting or other order lies lower.", "In a classical Monte Carlo (UppASD) it orders at 49 K, against 87 K in mean field. The Curie–Weiss temperature is −69 K.", "Magnons, by UppASD's linear spin-wave theory without anisotropy: their band is 52 meV wide, and long waves travel at 10 km/s in the fastest direction and 5.7 in the slowest."]}, "run_times": {"this_property": ["r²SCAN+U single point, 25 runs (spin-polarised): from 13 s (22 atoms, 48 k-points) to 42 s (44 atoms, 24 k-points) on 16 vCPUs (AMD EPYC), summing to 9.5 min.", "UppASD, classical Heisenberg Monte Carlo temperature scan with the model's ground state and spin waves (6 spins and 44 couplings per cell, supercells of some thousands of spins): 14 s on 16 vCPUs (Intel Xeon).", "Together these used 2.6 vCPU-hours."]}}